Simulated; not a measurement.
{"material": "amorphous Ga₃₁Zn₃₀Sn₂₄In₁₅ oxide", "family": "amorphous oxide semiconductors", "design": {"base": "Zn", "second": "Ga", "second_percent": 31, "third": "In", "third_percent": 15, "fourth": "Sn", "fourth_percent": 24}, "nominal_atomic_percent": {"Ga": 12.55, "In": 6.07, "O": 59.51, "Sn": 9.72, "Zn": 12.15}, "method": "One cell of this glass, which learned potentials quenched from the melt and DFT then relaxed. One cell's values scatter about the glass's. Springs kept the hot anions from pairing. So fast a quench leaves more disorder than a real glass has, and the composition may really crystallise or unmix. VASP then calculated the cells in r²SCAN+rVV10 at one k-point, without spin. A cell counts as relaxed if no force is over 0.15 eV/Å. A learned potential proposes how the ions follow a strain or a field, and directions in which it slides are pinned. That can leave one cell's modulus a fifth too high. The moduli are Voigt's averages, an upper bound. Neighbours are counted within 1.32 times the cation's usual distance to its three nearest anions, and their means are over the cations. The mean bond length averages each kind of bond's median. The formation energy is from the elements' crystals and molecules, whose runs had their own cutoff and k-meshes, with no correction. The electrons' responses are plain r²SCAN's. ε∞ is from our DFT code, by perturbation theory on a 3×3×3 mesh, with the cells as VASP had relaxed them. The ions' part of κ is VASP's, with Born charges from a finite field at one k-point. The spectrum is VASP's, of independent electrons on a 3×3×3 mesh, with the empty bands raised by HSE06's shift. Tauc's line is fitted where α is 30,000 to 200,000 per cm, and no gap is given where it ends well below the cells' lowest transitions. The index is at 633 nm, from our DFT code's ε∞, with that spectrum's dispersion.", "check_against_measurements": {"summary": "Against measurements on dense films and bulk glasses of oxides and oxynitrides, this method's mean error, and its root-mean-square error in a change, were: density 1% low and 5% (45 cases); Young's modulus 18% low and 21% (29 cases); index 1% high and 3% (34 cases); dielectric constant κ 3% low and 37% (76 cases); Tauc gap 13% low and 23% (31 cases, and 1 with no value). Over amorphous materials of all sorts, they were 1% high and 2% for 50 bond lengths, and 1% high and 13% for 53 coordination numbers. No formation energy or thermal conductivity was compared. Those cases had ε∞ from VASP's finite field at one k-point, so the index and κ with our DFT code's ε∞ haven't been compared with measurements.", "properties": {"density": {"bar": "met", "least_change_taken_as_resolved": "12%"}, "Young's modulus": {"bar": "missed, with an error in a change of 21% (23% among films), against a bar of 11% and 64% for predicting no change", "least_change_taken_as_resolved": "26%"}, "refractive index": {"bar": "missed, with an error in a change of 4.1% among films, against a bar of 3.5% and 19% for predicting no change", "least_change_taken_as_resolved": "7%"}, "dielectric constant κ": {"bar": "missed, with an error in a change of 37% (45% among films), against a bar of 15% and 90% for predicting no change", "least_change_taken_as_resolved": "57%"}, "mean bond length": {"bar": "missed, with an error in a change of 2.7% among films, against a bar of 2% and 22% for predicting no change", "least_change_taken_as_resolved": "4%"}, "mean coordination number": {"bar": "missed, with an error in a change of 13% (15% among films), against a bar of 10% and 69% for predicting no change", "least_change_taken_as_resolved": "17%"}}}, "atoms_in_the_cell": {"Ga": 12, "In": 6, "O": 59, "Sn": 10, "Zn": 12}, "density_g_per_cm3": 5.905, "youngs_modulus_gpa": 109.191, "mean_coordination": 4.925, "mean_bond_length_angstrom": 2.005, "formation_energy_ev_per_atom": -1.789, "static_dielectric_constant": 13.643, "refractive_index": 2.052, "bulk_modulus_gpa": 93.0, "shear_modulus_gpa": 41.857, "electronic_dielectric_constant": 4.013, "hse06_gap_between_levels_at_gamma_ev": 2.538, "failures": [], "structure_from_the_learned_potential": {"cubic_cell_side_angstrom": 10.82, "positions_angstrom": {"Ga": [[8.136, 7.398, 0.74], [5.15, 3.295, 5.378], [2.509, 10.413, 5.464], [9.016, 10.726, 0.147], [9.909, 0.386, 7.89], [9.535, 5.291, 9.353], [3.26, 1.842, 0.669], [9.566, 3.079, 3.338], [6.349, 1.691, 0.038], [7.583, 4.166, 0.732], [0.827, 8.544, 3.829], [4.909, 3.901, 2.002]], "In": [[5.985, 9.161, 5.878], [1.541, 5.778, 5.749], [1.313, 3.143, 8.381], [7.739, 1.134, 5.804], [6.751, 0.921, 2.997], [2.019, 5.833, 2.627]], "O": [[3.653, 2.152, 5.483], [0.474, 2.609, 2.771], [9.199, 8.839, 0.253], [3.509, 2.525, 2.395], [0.908, 4.783, 1.082], [0.088, 6.516, 9.42], [2.063, 4.439, 4.187], [10.414, 3.705, 9.65], [1.428, 0.893, 4.69], [4.705, 2.764, 0.02], [6.175, 5.247, 1.324], [8.587, 0.177, 9.161], [4.247, 8.229, 1.232], [2.284, 9.305, 2.792], [3.763, 5.137, 6.292], [1.767, 2.452, 10.623], [0.531, 4.28, 6.783], [3.346, 7.208, 9.854], [8.389, 5.204, 7.878], [5.706, 0.201, 9.876], [5.595, 3.007, 7.257], [4.972, 4.443, 3.884], [10.266, 9.588, 3.233], [3.276, 2.305, 8.472], [8.7, 2.403, 7.144], [1.464, 7.299, 1.098], [7.379, 8.573, 7.489], [5.119, 7.345, 6.798], [6.045, 0.187, 7.006], [8.454, 5.739, 10.789], [9.254, 4.477, 4.514], [9.417, 10.739, 6.165], [0.643, 1.181, 8.264], [2.577, 4.829, 8.988], [2.965, 0.091, 0.378], [2.107, 7.173, 7.221], [5.278, 10.376, 2.313], [3.012, 10.489, 7.25], [6.496, 7.912, 0.032], [3.622, 5.291, 1.166], [8.269, 7.225, 2.589], [10.488, 0.938, 0.414], [4.187, 9.895, 4.91], [7.262, 10.203, 4.475], [9.113, 3.564, 1.612], [6.793, 5.596, 5.553], [0.661, 6.725, 4.032], [1.388, 9.322, 9.896], [10.466, 9.267, 8.017], [8.893, 1.509, 3.907], [1.201, 9.16, 5.528], [6.361, 2.131, 4.671], [5.308, 5.546, 9.129], [6.44, 2.705, 1.806], [7.331, 3.071, 10.063], [8.923, 7.679, 5.206], [5.898, 7.808, 4.131], [7.494, 0.394, 1.031], [3.414, 7.028, 3.845]], "Sn": [[4.317, 1.207, 7.273], [2.416, 9.03, 0.749], [4.303, 8.846, 3.215], [3.748, 6.354, 7.983], [1.723, 5.908, 10.457], [2.227, 2.521, 3.943], [4.89, 6.208, 4.944], [0.049, 2.952, 0.708], [8.209, 6.15, 4.255], [4.994, 6.52, 0.194]], "Zn": [[1.553, 8.997, 7.624], [10.399, 0.3, 4.398], [6.925, 10.121, 8.657], [4.457, 3.705, 9.127], [9.216, 8.765, 6.696], [7.026, 6.598, 7.424], [10.498, 8.384, 9.739], [5.743, 9.737, 0.544], [7.347, 3.352, 8.166], [9.496, 4.024, 6.49], [8.53, 8.98, 3.685], [1.257, 0.487, 9.986]]}}, "structure_relaxed_by_dft": {"cubic_cell_side_angstrom": 10.769, "positions_angstrom": {"Ga": [[8.108, 7.369, 0.738], [5.057, 3.374, 5.45], [2.452, 10.352, 5.479], [8.989, 10.671, 0.178], [9.821, 0.442, 7.845], [9.518, 5.255, 9.298], [3.261, 1.834, 0.656], [9.534, 3.057, 3.34], [6.342, 1.683, 0.044], [7.555, 4.161, 0.747], [0.769, 8.516, 3.774], [4.881, 3.896, 1.98]], "In": [[5.948, 9.108, 5.851], [1.429, 5.784, 5.676], [1.343, 3.117, 8.344], [7.663, 1.142, 5.788], [6.661, 0.967, 3.017], [1.989, 5.799, 2.602]], "O": [[3.609, 2.139, 5.515], [0.495, 2.589, 2.771], [9.193, 8.794, 0.281], [3.487, 2.511, 2.394], [0.892, 4.762, 1.063], [0.14, 6.468, 9.34], [2.065, 4.433, 4.194], [10.369, 3.653, 9.59], [1.375, 0.91, 4.738], [4.709, 2.792, 0.044], [6.138, 5.264, 1.303], [8.526, 0.182, 9.149], [4.227, 8.189, 1.229], [2.233, 9.296, 2.755], [3.929, 5.0, 6.248], [1.773, 2.464, 10.567], [0.556, 4.253, 6.757], [3.367, 7.188, 9.751], [8.366, 5.145, 7.825], [5.655, 0.219, 9.813], [5.585, 2.961, 7.326], [4.939, 4.446, 3.825], [10.169, 9.576, 3.169], [3.269, 2.225, 8.501], [8.715, 2.322, 7.155], [1.457, 7.27, 1.071], [7.319, 8.48, 7.48], [5.039, 7.334, 6.701], [6.024, 0.157, 6.988], [8.429, 5.719, 10.725], [9.271, 4.451, 4.536], [9.32, 10.664, 6.132], [0.656, 1.174, 8.179], [2.635, 4.783, 8.923], [2.974, 0.086, 0.321], [2.118, 7.089, 7.127], [5.167, 10.409, 2.296], [2.997, 10.378, 7.261], [6.481, 7.924, 0.003], [3.58, 5.293, 1.094], [8.212, 7.187, 2.582], [10.48, 0.917, 0.409], [4.138, 9.87, 4.902], [7.167, 10.174, 4.439], [9.087, 3.559, 1.62], [6.773, 5.589, 5.512], [0.568, 6.685, 3.951], [1.407, 9.251, 9.803], [10.409, 9.236, 7.991], [8.809, 1.506, 3.898], [1.156, 9.074, 5.495], [6.282, 2.192, 4.71], [5.374, 5.568, 9.029], [6.44, 2.727, 1.819], [7.339, 3.049, 10.035], [8.9, 7.669, 5.166], [5.846, 7.81, 4.052], [7.442, 0.367, 1.06], [3.342, 7.015, 3.843]], "Sn": [[4.303, 1.154, 7.282], [2.408, 8.993, 0.721], [4.244, 8.847, 3.198], [3.758, 6.284, 7.899], [1.771, 5.862, 10.402], [2.223, 2.503, 3.956], [4.879, 6.2, 4.86], [0.057, 2.925, 0.706], [8.225, 6.112, 4.247], [4.994, 6.523, 0.154]], "Zn": [[1.546, 8.912, 7.63], [10.315, 0.292, 4.398], [6.893, 10.027, 8.644], [4.505, 3.661, 9.055], [9.163, 8.71, 6.69], [6.943, 6.514, 7.445], [10.447, 8.325, 9.689], [5.718, 9.723, 0.561], [7.358, 3.313, 8.149], [9.471, 3.963, 6.486], [8.433, 8.962, 3.642], [1.307, 0.477, 9.872]]}}, "run_times": ["r²SCAN response to a field in our DFT code, 4 runs (96 to 101 atoms): 25 to 37 s each on one H100."]}